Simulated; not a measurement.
{"formula": "NiIrO4", "space_group": "Cmmm", "property": "surface energy and work function", "of": {"face": "(1 1 0)", "termination": "half a plane of Ni, with O at 0.89 Å beneath it as cut"}, "method": {"name": "r²SCAN on a slab", "program": "dft", "known_error": "In our r²SCAN tests on four faces of Fe and Ni, work functions were 0.25 to 1.0 eV too low, and Fe's mean surface energy matched measurement; other magnets' are untested."}, "notes": ["The slab was started in the crystal's magnetic order, and no other was tried at the face.", "The surface stress is rough: in our test on one face of a metal, it went from 0.8 to 1.9 N/m with the mesh and the thickness.", "The moments are sizes, for each element's outermost atoms, however deep those lie. Each is within a sphere whose radius is about 0.4 of its atom's shortest bond, so a change in that bond at the face changes the value by that alone.", "The cut leaves half of one plane on each side, and a face that ends in a whole plane can have very different values.", "The cut breaks 21.9 Ni–O (1.97 Å) bonds per nm², for the two new faces together.", "The slab's atoms weren't shaken in DFT, so any distortion that orders the orbitals at the face may have been missed. In our tests with a U on six faces whose ions have a choice of orbitals, shaking lowered two surface energies, by 12 and 23%.", "The slab is bare and stoichiometric. A learned potential (PET-OMat) chose its cut and starting positions, from which r²SCAN relaxed it. A reconstruction may have been missed, and no other thickness was tried.", "The values leave out spin–orbit coupling.", "The remaining notes are on the crystal's structure and ground state.", "Without a U, r²SCAN can turn an insulating oxide or halide with moments into a metal.", "r²SCAN can give a metal moments that are too large, or that the real one lacks, and can choose the wrong order."], "caution": "Some of these results are doubtful; see the notes after them.", "values": {"surface_energy_J_per_m2": 1.53, "work_function_eV": 5.18, "tensile_surface_stress_averaged_over_directions_N_per_m": -1.5, "outer_atoms_move_out_from_slab_middle_A": {"Ni": -0.42}, "moment_within_spheres_of_topmost_atoms_μB": {"Ni": 1.19}, "their_moment_within_spheres_in_the_crystal_μB": {"Ni": 1.47}}, "structure": {"cell": {"a": 6.186, "b": 6.419, "c": 3.067}, "sites": [["Ni", "2a", 0, 0, 0], ["Ir", "2c", 0.5, 0, 0.5], ["O", "4h", 0.2004, 0, 0.5], ["O", "4i", 0, 0.3074, 0]], "relaxed_in": "r²SCAN", "starting_structure": "a calculated one, made by putting other elements into a structure from the Materials Project or the Crystallography Open Database and relaxing it with the learned potential PET-OMat", "slab": {"atoms": 72, "thickness_A": 13.4, "surface_cell": {"a": 6.13, "b": 9.43, "gamma": 71.0}}}, "ground_state": {"method": "r²SCAN", "program": "dft", "energy_above_hull_meV_per_atom": 3, "magnetic_order": "antiferromagnetic"}, "notes_on_the_results": {"notes": ["In r²SCAN+U (U = 2.4 eV on Ni) the crystal is a metal. Here it's relaxed and cut without the U, which our slabs keep only for closed shells, or for magnets with a clear gap. The slab's d or f electrons may still have settled in other orbitals than the crystal's, which isn't checked directly.", "Another cut of this face gives 1.84 J/m², as the mean of its two sides.", "The remaining notes are on the crystal's structure and ground state.", "Spin–orbit coupling takes the ground state's density of states at the Fermi level from 0.26 to 0.14 per eV per atom."]}, "run_times": {"this_property": ["The learned potential PET-OMat, first guess at the structure, which DFT may not use (12 atoms): 8 s on 4 vCPUs (Intel Xeon).", "The learned potential PET-OMat, screening and relaxations of candidate slabs, 3 runs (at most 96 atoms): from 72 s (1 face) to 7.2 min (13 faces) on 16 vCPUs (AMD EPYC), summing to 12 min.", "r²SCAN relaxation in a fixed cell (24 atoms, 72 k-points, spin-polarised, cell with vacuum, 4 steps): 89 s on 4 vCPUs (AMD EPYC 9R45).", "r²SCAN single point, 2 runs (spin-polarised): 66 s (12 atoms, 1,782 k-points) and 3.0 min (24 atoms, 162 k-points, cell with vacuum) on 4 vCPUs (Intel Xeon 6975P-C).", "r²SCAN single point (12 atoms, 1,782 k-points, spin-polarised): 3 s on one H100 GPU.", "r²SCAN relaxation in a fixed cell, 3 runs (spin-polarised, cell with vacuum): from 51 s (24 atoms, 72 k-points, 5 steps) to 5.4 min (72 atoms, 36 k-points, 6 steps) on 16 vCPUs (AMD EPYC), summing to 11 min.", "r²SCAN single point, 5 runs (spin-polarised): from 38 s (12 atoms, 1,890 k-points) to 5.7 min (72 atoms, 81 k-points, cell with vacuum) on 16 vCPUs, summing to 11 min.", "Together these used 9.5 vCPU-hours and 3 s of an H100.", "These runs were for 4 cuts of its faces together."]}}